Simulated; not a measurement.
{"formula": "YScCF2", "space_group": "P3m1", "property": "effective masses", "method": {"name": "r²SCAN without spin–orbit coupling or phonons, as the bare bands' conductivity masses, averaged over each edge's carriers at 300 K", "program": "The DFT code and BoltzTraP2 26.3.1", "known_error": "In our tests against HSE06 with spin–orbit coupling, r²SCAN's mean masses were 8% off for the electrons of 12 semiconductors and 13% off for the holes of nine, which were mostly too light."}, "notes": ["A carrier's mass is the harmonic mean over directions.", "The distance to the next band is the least at one k-point, among the states within 0.1 eV of the edge.", "Coordinates of k are in the reciprocal axes of the conventional cell.", "The remaining notes are on the crystal's structure and ground state.", "The gap in r²SCAN is typically 20 to 30% too narrow, by our tests."], "values": {"electron_mass_mₑ": 0.67, "electron_masses_by_direction_mₑ": {"in the ab plane": 0.56, "along c": 1.1}, "electron_density_of_states_mass_mₑ": 1.7, "effective_density_of_conduction_states_at_300_K_per_cm3": 5.4e+19, "conduction_bottom_at": "M", "distance_to_the_next_conduction_band_eV": 2.4, "hole_mass_mₑ": 2.2, "hole_masses_by_direction_mₑ": {"in the ab plane": 1.5, "along c": 33}, "hole_density_of_states_mass_mₑ": 7.7, "effective_density_of_valence_states_at_300_K_per_cm3": 5.4e+20, "valence_top_at": "near k = (0, 0.04, 0.26)", "distance_to_the_next_valence_band_eV": 0.0}, "structure": {"cell": {"a": 3.522, "c": 6.194}, "sites": [["Y", "1a", 0, 0, 0], ["Sc", "1b", "1/3", "2/3", 0.4204], ["C", "1c", "2/3", "1/3", 0.2208], ["F", "1a", 0, 0, 0.5801], ["F", "1b", "1/3", "2/3", 0.8148]], "relaxed_in": "r²SCAN", "starting_structure": "a calculated one from the Open Quantum Materials Database"}, "ground_state": {"method": "r²SCAN", "program": "dft", "energy_above_hull_meV_per_atom": 61, "magnetic_order": "none"}, "run_times": {"this_property": ["r²SCAN single point with band energies, 6 runs (5 atoms, 196 k-points): from 5 s (bands at 1 k-point) to 12 s (bands at 320 k-points) on 4 vCPUs (AMD EPYC), summing to 55 s.", "BoltzTraP2, band interpolation and Boltzmann transport (5 atoms, 3 bands, 609 irreducible k-points): 10 s on 4 vCPUs (Intel Xeon).", "Together these used 4.3 vCPU-minutes."]}}